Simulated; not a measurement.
{"formula": "TiV2C", "space_group": "Cmcm", "property": "surface energy and work function", "of": {"face": "(0 0 1)", "terminations": ["V, with V at 0.77 Å beneath it as cut", "TiC, with V at 1.33 Å beneath it as cut"]}, "method": {"name": "r²SCAN on a slab", "program": "dft", "known_error": "In our r²SCAN tests, work functions were 0.2 eV too low on average and up to 0.7 (37 faces of 16 crystals), and five elements' mean surface energies within 21% of measurement; compounds' are untested."}, "notes": ["The surface stress is rough: in our test on one face of a metal, it went from 0.8 to 1.9 N/m with the mesh and the thickness.", "The cut breaks 37.4 Ti–V (2.70 to 2.90 Å), 22.4 V–C (2.16 to 2.31 Å) and 7.5 V–V (2.65 Å) bonds per nm², for the two new faces together.", "The slab's two sides differ, so its energy and stress are their means, and any pair of numbers is in the order of the terminations.", "The slab is bare and stoichiometric. A learned potential (PET-OMat) chose its cut and starting positions, from which r²SCAN relaxed it, with its middle held. A reconstruction may have been missed, and no other thickness was tried."], "values": {"mean_surface_energy_J_per_m2": 2.87, "work_function_eV": [3.86, 2.91], "mean_tensile_surface_stress_averaged_over_directions_N_per_m": 3.4, "outer_atoms_move_out_from_slab_middle_A": [{"V": -0.09}, {"Ti": 0.05, "C": -0.19}]}, "structure": {"cell": {"a": 3.068, "b": 8.719, "c": 6.847}, "sites": [["Ti", "4c", 0, 0.0519, 0.25], ["V", "8f", 0, 0.3477, 0.0565], ["C", "4c", 0, 0.7631, 0.25]], "relaxed_in": "r²SCAN", "starting_structure": "a calculated one from the Alexandria database", "slab": {"atoms": 16, "thickness_A": 13.7, "surface_cell": {"a": 3.07, "b": 4.62, "gamma": 70.6}}}, "ground_state": {"method": "r²SCAN", "program": "dft", "energy_above_hull_meV_per_atom": 85, "magnetic_order": "none"}, "notes_on_the_results": {"notes": ["Another cut of this face gives 3.04 J/m², as the mean of its two sides."]}, "run_times": {"this_property": ["The learned potential PET-OMat, first guess at the structure, which DFT may not use (8 atoms): 10 s on 4 vCPUs (Intel Xeon).", "The learned potential PET-OMat, screening and relaxations of candidate slabs, 3 runs (at most 112 atoms): from 30 s (1 face) to 3.1 min (13 faces) on 16 vCPUs, summing to 4.2 min.", "r²SCAN relaxation in a fixed cell, 4 runs (cell with vacuum): from 19 s (16 atoms, 144 k-points, 7 steps) to 1.7 min (32 atoms, 60 k-points, 6 steps) on 16 vCPUs, summing to 3.9 min.", "r²SCAN single point, 4 runs: from 49 s (8 atoms, 3,240 k-points) to 3.0 min (56 atoms, 56 k-points, cell with vacuum) on 4 vCPUs (Intel Xeon), summing to 8.3 min.", "r²SCAN single point (8 atoms, 2,408 k-points): 4 s on one H100 GPU.", "r²SCAN single point, 3 runs: from 18 s (16 atoms, 324 k-points, cell with vacuum) to 62 s (32 atoms, 126 k-points, cell with vacuum) on 16 vCPUs, summing to 1.8 min.", "Together these used 3.2 vCPU-hours and 4 s of an H100.", "These runs were for 4 cuts of its faces together."]}}